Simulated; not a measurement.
{"formula": "MoTe2", "space_group": "P-6m2", "property": "orbital make-up of the electronic states", "method": {"name": "r²SCAN+rVV10, with Löwdin's projections of the states", "program": "our DFT code", "known_error": "In our tests on 61 crystals, our DFT code and VASP agreed within 0.05 eV on a centre and 1 point on a share nine times in ten, but another choice of orbitals often changes a share by 10 to 60% of itself, and typically moves a centre by 0.1 eV, or by 0.3 for an early metal's d and 0.7 for a metal's p."}, "notes": ["Our DFT code projects the states on free atoms' orbitals, made orthogonal by Löwdin's method, and our own script averages over energy, so counts and shares are approximate.", "A shell's centre is the mean energy of the middle 80% of its filled states, over all its element's atoms, and its marks are the means around their 10% and 90% points. Its count includes its share of the bonds, so a formally empty shell has one too.", "Energies are from the valence-band top, and states are counted down to −17 eV. A shell may have gaps between its marks, so its centre is a mean and needn't be a level. Weight in a distant band can pull a mark far out, and the centre too.", "The shares of the highest filled and the lowest empty state are means over any states that are degenerate with them. Those within 0.3 eV can differ, since a flatter band nearby can outweigh that state.", "The rest of the states lies in shells that aren't named, such as most elements' outer s, or in no orbital, as between the atoms. Most metals' empty p shells aren't projected on, so their neighbours' counts and shares take in part of that weight.", "These states are calculated without spin–orbit coupling, which would split Te 5p.", "The remaining notes are on the crystal's structure and ground state.", "Without spin–orbit coupling, a narrow gap in r²SCAN+rVV10 of a compound of Sb, Te, Hg or Tl can be too wide as well as too narrow."], "structure": {"cell": {"a": 3.54, "c": 22.015}, "sites": [["Mo", "1a", 0, 0, 0], ["Mo", "2h", "1/3", "2/3", 0.3222], ["Te", "2g", 0, 0, 0.2406], ["Te", "2g", 0, 0, 0.4037], ["Te", "2h", "1/3", "2/3", 0.0815]], "relaxed_in": "r²SCAN+rVV10", "starting_structure": "a calculated one from the Alexandria database"}, "values": {"filled_shells": {"Mo 4d": {"electrons_per_atom": 5.4, "centre_eV": -2.27, "lower_mark_eV": -6.1, "upper_mark_eV": -0.5}, "Te 5s": {"electrons_per_atom": 1.8, "centre_eV": -11.3, "lower_mark_eV": -12.4, "upper_mark_eV": -6.9}, "Te 5p": {"electrons_per_atom": 4.1, "centre_eV": -3.03, "lower_mark_eV": -5.2, "upper_mark_eV": -0.9}}, "shares_within_0.3_eV_of_the_valence_band_top_percent": {"Mo 4d": 66, "Te 5p": 29, "Te 5s": 2, "the rest": 3}, "shares_within_0.3_eV_of_the_conduction_band_bottom_percent": {"Mo 4d": 70, "Te 5p": 23, "Te 5s": 2, "the rest": 5}, "shares_of_the_highest_filled_state_percent": {"Mo 4d": 65, "Te 5p": 28, "Te 5s": 5, "the rest": 2}, "shares_of_the_lowest_empty_state_percent": {"Mo 4d": 61, "Te 5p": 30, "Te 5s": 3, "the rest": 6}}, "ground_state": {"method": "r²SCAN+rVV10", "program": "our DFT code", "energy_above_hull_meV_per_atom": 11, "magnetic_order": "none"}, "notes_on_the_results": {"notes": ["The remaining notes are on the crystal's structure and ground state.", "The crystal lies 11 meV per atom above another structure of this formula, a measured one (COD 9009147) in space group P6_3/mmc."]}, "run_times": {"this_property": ["Our DFT code, r²SCAN+rVV10 single point with density of states (9 atoms, 300 k-points, 972-point k-mesh for the density of states): 24 s on 16 vCPUs (AMD EPYC)."]}}